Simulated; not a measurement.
{"formula": "C10H13BrO4S", "space_group": "P-1", "property": "relaxed structure and formation energy", "method": {"name": "r²SCAN+rVV10", "program": "dft", "known_error": "On molecular and organic crystals with hydrogen in our tests, none with a Hubbard U, it put 14 formation energies 0.1 eV per atom below their measured enthalpies, and made volumes 5% too small, on average. Its competing phases and elements may have used any of our builds. Put on one zero, their energies agreed within 0.13 meV per atom in nine of ten, but about one magnetic run in fifty ended in another state."}, "notes": ["The hull is built from a list of measured and predicted phases of these elements, in the same method. Most of those were relaxed by a learned potential and then loosely by DFT, which in a few left the potential's cell as it was.", "The formation energy leaves out zero-point energy, which matters with so much hydrogen.", "The cohesive energy is relative to free atoms, and not to free molecules.", "An organic compound can lie far above the hull and still keep, since its bonds change only over high barriers.", "The groups are judged by their atoms' distances, and leave out bonds to metals.", "A label such as C1 counts that element's sites, in the structure's order.", "The formation energy is relative to graphite, H₂ molecules, O₂ molecules, orthorhombic S₈ and solid Br₂.", "Our list of phases has no other structure of this formula, so none was compared.", "In a crystal of molecules, the gap in r²SCAN+rVV10 was typically 35 to 45% narrower than by G₀W₀ in our tests."], "values": {"formation_energy_eV_per_atom": -0.299, "energy_above_hull_meV_per_atom": 228, "cohesive_energy_eV_per_atom": 4.55, "band_gap_eV": 3.74, "gap_is_direct": false, "least_direct_gap_eV": 3.82, "density_g_per_cm3": 1.84, "volume_Å3_per_atom": 9.62, "magnetic_order": "none", "covalent_groups_of_non_metals_per_formula_unit": {"C10H13BrO4S": 1}, "dimensions_of_bonding": 0, "is_polar": false, "nearest_neighbours_Å": {"C–H": 1.08, "C–O": 1.2, "C–C": 1.34, "O–S": 1.45, "C–Br": 2.0}, "neighbours": {"C1 and C3": "2 H at 1.09 to 1.10 Å (105 to 108° apart) and 2 C at 1.49 to 1.52 Å (C–C–C 112 to 113°)", "C2": "2 O at 1.20 and 1.35 Å (124° apart) and 1 C at 1.52 Å", "C4": "3 C (1 at 1.51, 1 at 1.52 and 1 at 1.54 Å) and 1 Br at 2.00 Å", "C5": "1 H at 1.09 Å, 1 O at 1.46 Å and 2 C at 1.50 and 1.52 Å", "C6 and C10": "1 H at 1.08 to 1.09 Å and 2 C at 1.34 to 1.49 Å (C–C–C 124°)", "C7": "3 H at 1.09 Å and 1 C at 1.50 Å", "C8": "2 H at 1.09 Å (110° apart), 1 C at 1.52 Å and 1 S at 1.79 Å (C–C–S 114°)", "C9": "1 H at 1.09 Å, 2 C at 1.49 and 1.54 Å (C–C–C 113°) and 1 S at 1.86 Å", "H1, H2, H3, H4, H5, H6, H7, H8, H9, H10, H11, H12 and H13": "1 C at 1.08 to 1.10 Å", "O1 and O4": "1 S at 1.45 Å", "O2": "1 C at 1.20 Å", "O3": "2 C at 1.35 and 1.46 Å (115° apart)", "S": "2 O at 1.45 Å (119° apart) and 2 C at 1.79 and 1.86 Å", "Br": "1 C at 2.00 Å"}, "lowest_mixture_of_other_formulas": [{"formula": "(H3O)Br·3H2O", "space_group": "P2_1", "share_of_atoms": 0.483, "formation_energy_eV_per_atom": -0.999, "structure_is_from": "the Materials Project"}, {"formula": "C", "share_of_atoms": 0.31}, {"formula": "CH4", "space_group": "I-43m", "share_of_atoms": 0.172, "formation_energy_eV_per_atom": -0.258, "structure_is_from": "the Materials Project"}, {"formula": "S", "share_of_atoms": 0.035}], "energy_above_that_mixture_meV_per_atom": 228}, "structure": {"cell": {"a": 5.985, "b": 9.065, "c": 10.554, "alpha": 88.83, "beta": 85.99, "gamma": 77.58}, "sites": [["C", "2i", 0.0289, 0.2569, 0.4016], ["C", "2i", 0.0457, 0.6648, 0.8235], ["C", "2i", 0.072, 0.7618, 0.4645], ["C", "2i", 0.1512, 0.6823, 0.6906], ["C", "2i", 0.1862, 0.7446, 0.0096], ["C", "2i", 0.2734, 0.8336, 0.4636], ["C", "2i", 0.2798, 0.665, 0.1271], ["C", "2i", 0.3283, 0.8565, 0.9603], ["C", "2i", 0.3392, 0.7741, 0.692], ["C", "2i", 0.3916, 0.8401, 0.5653], ["H", "2i", 0.0591, 0.1721, 0.5934], ["H", "2i", 0.0053, 0.7987, 0.0251], ["H", "2i", 0.1191, 0.1467, 0.364], ["H", "2i", 0.1248, 0.6515, 0.4177], ["H", "2i", 0.1523, 0.3298, 0.4003], ["H", "2i", 0.1696, 0.5917, 0.1661], ["H", "2i", 0.2898, 0.7489, 0.1977], ["H", "2i", 0.2979, 0.9551, 0.0222], ["H", "2i", 0.3308, 0.8798, 0.3744], ["H", "2i", 0.4517, 0.5973, 0.1052], ["H", "2i", 0.4946, 0.7065, 0.73], ["H", "2i", 0.4622, 0.107, 0.4415], ["H", "2i", 0.5109, 0.8041, 0.9526], ["O", "2i", 0.0129, 0.9881, 0.8076], ["O", "2i", 0.1571, 0.3185, 0.1499], ["O", "2i", 0.2076, 0.6334, 0.9086], ["O", "2i", 0.4074, 0.037, 0.7747], ["S", "2i", 0.2595, 0.933, 0.8065], ["Br", "2i", 0.3047, 0.4707, 0.6419]], "relaxed_in": "r²SCAN+rVV10", "before_relaxation": {"source": "a measured one from the Crystallography Open Database", "space_group": "P-1", "cell": {"a": 6.089, "b": 9.188, "c": 10.603, "alpha": 89.38, "beta": 86.52, "gamma": 77.7}, "sites": [["C", "2i", 0.0248, 0.2544, 0.402], ["C", "2i", 0.049, 0.6662, 0.8217], ["C", "2i", 0.0754, 0.7625, 0.465], ["C", "2i", 0.153, 0.6841, 0.69], ["C", "2i", 0.1905, 0.7441, 0.0078], ["C", "2i", 0.2764, 0.8323, 0.4655], ["C", "2i", 0.2826, 0.6651, 0.1248], ["C", "2i", 0.3332, 0.8526, 0.9599], ["C", "2i", 0.3391, 0.7748, 0.6936], ["C", "2i", 0.3907, 0.8399, 0.5674], ["H", "2i", 0.032, 0.185, 0.589], ["H", "2i", 0.041, 0.792, 0.019], ["H", "2i", 0.109, 0.156, 0.368], ["H", "2i", 0.12, 0.665, 0.423], ["H", "2i", 0.133, 0.318, 0.4], ["H", "2i", 0.183, 0.598, 0.157], ["H", "2i", 0.284, 0.739, 0.186], ["H", "2i", 0.304, 0.933, 0.016], ["H", "2i", 0.329, 0.875, 0.386], ["H", "2i", 0.422, 0.602, 0.108], ["H", "2i", 0.474, 0.714, 0.728], ["H", "2i", 0.483, 0.109, 0.433], ["H", "2i", 0.488, 0.809, 0.952], ["O", "2i", 0.0241, 0.9854, 0.8098], ["O", "2i", 0.15, 0.3178, 0.1525], ["O", "2i", 0.2094, 0.6339, 0.9072], ["O", "2i", 0.4116, 0.0306, 0.7776], ["S", "2i", 0.2647, 0.9296, 0.8082], ["Br", "2i", 0.3024, 0.478, 0.6395]]}}, "measured": ["Measured at 100 K: a = 6.089 Å, b = 9.188 Å, c = 10.603 Å, α = 89.38°, β = 86.52° and γ = 77.70° (Zeller et al., Acta Crystallographica E, 2004; COD 2203543). The relaxed volume is 3.6% smaller. In the measured cell, the relaxed fractional coordinates put every atom but H within 0.08 Å of its measured place, and every H within 0.22 Å. A measured place of H is often rough, above all where it was found with X-rays, which hardly see H and put it too near the atom that it is bonded to."], "notes_on_the_results": {"notes": ["DFT reaches this structure both by itself and after a learned potential has taken the relaxation's first steps. No distortion of lower symmetry was looked for, except any that an order of spins or orbitals brings, so the crystal may be unstable against one.", "The strongest bonds, judged by their lengths, form separate C₁₀H₁₃O₄SBr groups, and the shortest contact between those is H–H at 2.22 Å. Between atoms other than H it is C–O at 3.11 Å.", "No moments survive from a start with parallel spins.", "The band gap is indirect, from the zone-boundary point k = (0.5, 0.5, 0.5) to the zone-boundary point k = (0, 0, 0.5). The least direct gap lies at a point near k = (0.23, 0.18, 0.43). Here k is in the reciprocal axes of the conventional cell."]}, "run_times": {"relaxation_and_ground_state": ["The learned potential PET-MAD, first guess at the structure, which DFT may not use (58 atoms): 70 s on 4 vCPUs (AMD EPYC).", "r²SCAN+rVV10 single point, 2 runs (58 atoms, 20 k-points, spin-polarised): 14 to 17 s each on 16 vCPUs (AMD EPYC).", "r²SCAN+rVV10 relaxation, 3 runs (58 atoms): from 30 s (12 k-points, 11 steps) to 54 s (72 k-points, 2 steps) on 16 vCPUs, summing to 2.0 min.", "r²SCAN+rVV10 single point with band energies, 3 runs (58 atoms, 20 k-points): from 11 s (bands at 15 k-points) to 28 s (bands at 76 k-points) on 16 vCPUs (Intel Xeon), summing to 53 s.", "Together these used 60 vCPU-minutes."]}}